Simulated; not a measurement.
{"formula": "Sc2HfNbO", "space_group": "P4/mmm", "property": "plasma frequency and Fermi velocity", "method": {"name": "r²SCAN", "program": "The DFT code and BoltzTraP2 26.3.1", "known_error": "In our tests on 28 metals, its plasma frequencies missed the measured ones by 13% in the median and were mostly too high, most of all in the magnets Fe and FeSn, at 1.7 and 2.6 times the measured."}, "notes": ["BoltzTraP2 interpolated the bands from 540 irreducible k-points. The sums over the Fermi surface are at 300 K, without spin–orbit coupling. The plasma frequency is Drude's, unscreened. All electrons are taken to have one mean free path λ, which isn't calculated. Correlations that make electrons heavier are left out."], "structure": {"cell": {"a": 4.359, "c": 4.541}, "sites": [["Sc", "2e", 0, 0.5, 0.5], ["Hf", "1a", 0, 0, 0], ["Nb", "1c", 0.5, 0.5, 0], ["O", "1b", 0, 0, 0.5]], "relaxed_in": "r²SCAN", "starting_structure": "a calculated one from the Alexandria database"}, "values": {"plasma_frequency_eV": 3.89, "rms_fermi_velocity_1e5_m_per_s": 4.09, "resistivity_times_mean_free_path_1e-16_ohm_m2": 14.0, "lowest_plasma_frequency_eV": 3.47, "highest_plasma_frequency_eV": 4.09, "resistivity_times_mean_free_path_along_best_axis_1e-16_ohm_m2": 12.9, "resistivity_times_mean_free_path_along_worst_axis_1e-16_ohm_m2": 16.7}, "ground_state": {"method": "r²SCAN", "program": "dft", "energy_above_hull_meV_per_atom": 121, "magnetic_order": "none"}, "notes_on_the_results": {"notes": ["The plasma frequency is 4.09 eV in the ab plane and 3.47 along c, with a root mean square of 3.89. On their own k-mesh, these sums have 0.60 states per eV and atom at the Fermi level.", "The resistivity times λ is 12.9 × 10⁻¹⁶ Ω m² in the ab plane and 16.7 along c, with a harmonic mean of 14.0."]}, "run_times": {"this_property": ["r²SCAN single point with band energies, 4 runs (5 atoms, 490 k-points): from 10 s (bands at 225 k-points) to 25 s (bands at 320 k-points) on 4 vCPUs (Intel Xeon), summing to 64 s.", "r²SCAN single point with band energies (5 atoms, 490 k-points, bands at 540 k-points): 8 s on 16 vCPUs (Intel Xeon).", "BoltzTraP2, band interpolation and Boltzmann transport, 3 runs (5 atoms): from 4 s (5 bands, 90 irreducible k-points) to 4 s (6 bands, 540 irreducible k-points) on 4 vCPUs (AMD EPYC), summing to 12 s.", "Together these used 7.2 vCPU-minutes."]}}